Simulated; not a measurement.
{"formula": "IrV3O9", "space_group": "C2/c", "property": "refractive index and optical absorption", "method": {"name": "r²SCAN+U by independent particles, moved to HSE06's gap, without excitons, local fields, phonons or spin–orbit coupling", "program": "dft", "known_error": "In our tests on 54 crystals with direct gaps over 1.2 eV, it missed the refractive index measured below the gap by 3% on average, while Abbe numbers were about a quarter too high, and absorption near the edge was often only half the measured."}, "notes": ["If p, d or f levels of Ir form a band edge, spin–orbit coupling mixes them, which can brighten a weak or forbidden transition, though not one that parity forbids, and can shrink the spread between polarisations.", "The onsets share the error of HSE06's gap. We have no test on such crystals, and in our tests on nine compounds of Pd, Pt or Ir without moments, none an oxide, fluoride or chloride, HSE06 missed the measured gap by 0.3 eV on average, either way.", "The remaining notes are on the crystal's structure and ground state.", "In our tests on oxides, the gap in r²SCAN with a U missed measured ones by 0.5 eV on average, and was about as often too wide as too narrow."], "caution": "Some of these results are doubtful; see the notes after them.", "values": {"refractive_index_at_long_wavelengths": 2.56, "electronic_permittivity": 6.56, "refractive_index_at_589_nm": 3.15, "refractive_index_at_589_nm_by_polarisation": {"along b": 3.11, "at 4° from c": 3.08, "nearly perpendicular to the bc plane": 3.28}, "birefringence_at_long_wavelengths": 0.098, "birefringence_at_589_nm": 0.198, "abbe_number": null, "onset_of_direct_absorption_at_1_per_μm_eV": 1.76, "onset_above_band_gap_eV": 0.11, "onset_of_direct_absorption_at_10_per_μm_eV": 1.97, "direct_absorption_at_589_nm_per_μm": 8.6, "efficiency_of_an_ideal_solar_cell_0.5_μm_thick_by_direct_absorption_percent": 25.9}, "structure": {"cell": {"a": 14.066, "b": 6.984, "c": 10.05, "beta": 125.99}, "sites": [["Ir", "4c", 0.25, 0.25, 0], ["V", "4e", 0, 0.4751, 0.25], ["V", "8f", 0.1223, 0.1002, 0.1815], ["O", "4a", 0, 0, 0], ["O", "8f", 0.0734, 0.3271, 0.1958], ["O", "8f", 0.1023, 0.3916, 0.9099], ["O", "8f", 0.1619, 0.0391, 0.8421], ["O", "8f", 0.2319, 0.1254, 0.1618]], "relaxed_in": "r²SCAN+U (U = 1 eV on V)", "starting_structure": "a calculated one from the Alexandria database"}, "ground_state": {"method": "r²SCAN+U", "program": "dft", "energy_above_hull_meV_per_atom": 17, "magnetic_order": "none"}, "notes_on_the_results": {"notes": ["Every transition is moved up by 0.84 eV, which makes the least direct gap 1.70 eV, as in HSE06. The band gap in HSE06 is 1.65 eV, and without phonons nothing is absorbed between the two.", "The transition across r²SCAN+U's least direct gap, at Γ, is forbidden or nearly so: its Kane energy 2|p|²/m is under 0.01 eV. No transition at that point up to 3.0 eV higher has a mean Kane energy of 1 eV.", "Some polarisation reaches 1 per μm at 1.73 eV, and at 1.85 eV all of them do, a spread of 0.12 eV. The first polarisation lies at 60° from c and the last at 25° from a, 89° apart.", "Up to 9 eV, the mean ε₂, smoothed by 0.1 eV, has peaks of 9.6 at 2.8 eV, 4.9 at 5.3 eV and 4.1 at 7.6 eV.", "Light of 589 nm lies above the direct gap, so the index there is the real part of a complex one, which we haven't tested and which can change fast with the wavelength. The mean index doesn't rise from 656 nm to 486, where it is 3.30 and 3.25, so it has no Abbe number.", "Sunlight (AM1.5G) offers 24.0 mA/cm² above the band gap of 1.65 eV, of which a film 500 nm thick on a mirror, with no reflection at its front, absorbs 20.8. With only the radiative loss of a perfect absorber with that gap, a film's efficiency would be 25.9%.", "Spin–orbit coupling, which is left out, narrows the band gap by 0.07 eV, and may move the onsets by as much."]}, "run_times": {"this_property": ["HSE06 single point with band energies (26 atoms, 45 k-points, bands at 6 k-points): 58 s on 16 vCPUs (AMD EPYC).", "r²SCAN+U single point with independent-particle optics (26 atoms, 108 k-points, 233 bands, k·p interpolation between the k-points): 14 min on 4 vCPUs (AMD EPYC 7R43).", "r²SCAN+U single point with independent-particle optics (26 atoms, 108 k-points, 1 k-point for the optics, 75 empty bands): 3.3 min on 4 vCPUs (Intel Xeon Platinum 8175M).", "Together these used 83 vCPU-minutes."]}}